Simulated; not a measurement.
{"formula": "K2ThTeO6", "space_group": "Fm-3m", "property": "Bader charges", "method": {"name": "r²SCAN, with Bader's analysis of the density", "program": "our DFT code", "known_error": "In our tests on over 100 crystals, our DFT code's and VASP's mean charges of an element differed by 0.01 e in the median, and by about 0.3 e at most, in perchlorates, where our DFT code's match a calculation with all the electrons."}, "notes": ["A Bader charge is not an oxidation state: in a salt it's usually smaller, and in an alloy it also counts how the atoms share the space.", "Our own script averages the atoms' charges, and gives any maximum of the density on a bond between two like atoms of a non-metal or metalloid to those atoms.", "The values leave out spin–orbit coupling.", "The remaining notes are on the crystal's structure and ground state.", "The gap in r²SCAN is typically 20 to 30% too narrow, by our tests."], "values": {"mean_charges_e": {"K": 0.85, "Th": 2.78, "Te": 3.46, "O": -1.32}, "mean_basin_volumes_Å3": {"K": 17.7, "Th": 17.6, "Te": 8.4, "O": 14.8}}, "structure": {"cell": {"a": 8.437}, "sites": [["K", "8c", 0.25, 0.25, 0.25], ["Th", "4a", 0, 0, 0], ["Te", "4b", 0.5, 0.5, 0.5], ["O", "24e", 0.2709, 0, 0]], "relaxed_in": "r²SCAN", "starting_structure": "a calculated one from the Alexandria database"}, "ground_state": {"method": "r²SCAN", "program": "our DFT code", "energy_above_hull_meV_per_atom": 0, "magnetic_order": "none"}, "run_times": {"this_property": ["Our DFT code, r²SCAN single point with Bader charges (10 atoms, 7×7×7 k-mesh): 15 s on 4 vCPUs (Intel Xeon)."]}}